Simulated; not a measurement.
{"formula": "GaVBr4", "space_group": "C2/m", "property": "effective masses", "method": {"name": "r²SCAN+U+rVV10 without spin–orbit coupling or phonons, as the bare bands' conductivity masses, averaged over each edge's carriers at 300 K", "program": "The DFT code and BoltzTraP2 26.3.1", "known_error": "We have no test on magnets, whose masses depend strongly on the functional and the U."}, "notes": ["A carrier's mass is the harmonic mean over directions.", "The distance to the next band is the least at one k-point, among the states within 0.1 eV of the edge.", "The moments are held in their order, which a real crystal may have lost at 300 K. Another order, even of nearly the same energy, can halve or double a heavy mass.", "Values are capped at 50 mₑ. A heavier mass is only rough, and the interpolation's noise can make it far too light.", "These masses can depend strongly on the U, and with the same U two codes differed by a quarter in one of our tests. Real carriers in such a crystal may hop as small polarons, which are left out.", "The remaining notes are on the crystal's structure and ground state.", "In our tests on five chlorides and bromides, the gap in r²SCAN with a U was up to 1.5 eV too narrow.", "r²SCAN+U+rVV10 can choose the wrong magnetic order, or give one to a crystal that really has none."], "caution": "Some of these results are doubtful; see the notes after them.", "values": {"electron_mass_mₑ": 1.8, "electron_masses_by_direction_mₑ": {"along b": 0.96, "along a": 1.6, "normal to the ab plane": "over 50"}, "electron_density_of_states_mass_mₑ": 1.6, "effective_density_of_conduction_states_at_300_K_per_cm3": 4.9e+19, "distance_to_the_next_conduction_band_of_its_spin_eV": 0.14, "hole_mass_mₑ": 1.2, "hole_masses_by_direction_mₑ": {"along a": 0.44, "along b": 3.4, "normal to the ab plane": "over 50"}, "hole_density_of_states_mass_mₑ": 1.9, "effective_density_of_valence_states_at_300_K_per_cm3": 6.7e+19, "distance_to_the_next_valence_band_of_its_spin_eV": 0.0}, "structure": {"cell": {"a": 13.614, "b": 7.621, "c": 13.787, "beta": 107.16}, "sites": [["Ga", "2a", 0, 0, 0], ["Ga", "2d", 0, 0.5, 0.5], ["Ga", "4i", 0.2443, 0, 0.2495], ["V", "8j", 0.0089, 0.2489, 0.2654], ["Br", "4i", 0.1088, 0, 0.8382], ["Br", "4i", 0.1237, 0, 0.3757], ["Br", "4i", 0.3805, 0, 0.6151], ["Br", "4i", 0.3968, 0, 0.1532], ["Br", "8j", 0.1062, 0.2593, 0.6109], ["Br", "8j", 0.1346, 0.2592, 0.154]], "relaxed_in": "r²SCAN+U+rVV10 (U = 1 eV on V)", "starting_structure": "a calculated one from the Alexandria database"}, "ground_state": {"method": "r²SCAN+U+rVV10", "program": "dft", "energy_above_hull_meV_per_atom": 97, "magnetic_order": "antiferromagnetic"}, "notes_on_the_results": {"notes": ["Electrons: 0.96 mₑ along b, 1.63 along a and 2200 normal to the ab plane, with a harmonic mean of 1.81. Their density-of-states mass, with all bands and valleys, is 1.56 mₑ. At the edge's own wavevector, the next band of its spin lies 0.17 eV higher. Among the states within 0.1 eV of the edge, that vertical distance falls to about 0.14 eV.", "Holes: 0.44 mₑ along a, 3.42 along b and 3200 normal to the ab plane, with a harmonic mean of 1.17. Their density-of-states mass, with all bands and valleys, is 1.93 mₑ. At the edge's own wavevector, the next band of its spin lies 0.04 eV lower. Among the states within 0.1 eV of the edge, that vertical distance falls to zero.", "The gap of these bands, 0.28 eV, is well under HSE06's, 0.66, but HSE06 can overstate the gaps of such compounds, so either may be the nearer.", "The real crystal may be a metal, without these band edges.", "The magnetic cell is twice as large as the crystal's primitive cell. That folds the bands, so the next band can be the same one, brought from another wavevector.", "The remaining notes are on the crystal's structure and ground state.", "The crystal's relaxation began in space group Imma with 12 atoms in the primitive cell, and didn't keep that symmetry.", "Against the structure on which the magnetic orders were first compared, the lowest one's relaxation shifts atoms by up to 0.33 Å."]}, "run_times": {"this_property": ["r²SCAN+U+rVV10 single point with band energies, 7 runs (48 atoms, 36 k-points, spin-polarised): from 72 s (bands at 18 k-points) to 16 min (bands at 224 k-points) on 16 vCPUs, summing to 54 min.", "BoltzTraP2, band interpolation and Boltzmann transport (48 atoms, 14 bands, 331 irreducible k-points): 4 s on 4 vCPUs (AMD EPYC).", "Together these used 14 vCPU-hours."]}}